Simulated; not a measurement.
{"formula": "PdS", "space_group": "P4_2/m", "property": "relaxed structure and ground state", "method": {"name": "vdW-DF3-opt2", "program": "VASP 6.6.1", "in_general": "The crystal is relaxed with density functional theory in VASP, a plane-wave PAW code, using vdW-DF3-opt2, a nonlocal van der Waals functional, with spin. DFT starts from a learned potential's guess (PET-MAD or PET-OMat) where that lies near the starting structure, and from the starting structure too where the guess goes far. A few collinear magnetic orders are tried wherever a moment survives, and the relaxation keeps the starting symmetry unless such an order lowers it. All this is at 0 K, for perfectly ordered crystals, without zero-point energy, spin–orbit coupling or a Hubbard U. VASP gives the energies, forces and stresses, and our own optimiser moves the atoms and the cell, with the stress corrected for the finite cutoff."}, "structure": {"cell": {"a": 6.463, "c": 6.635}, "sites": [["Pd", "2c", 0, 0.5, 0], ["Pd", "2e", 0, 0, 0.25], ["Pd", "4j", 0.4703, 0.2582, 0], ["S", "8k", 0.1942, 0.307, 0.2283]], "relaxed_in": "vdW-DF3-opt2", "starting_structure": "a measured one from the Crystallography Open Database", "before_relaxation": {"space_group": "P4_2/m", "cell": {"a": 6.429, "c": 6.611}, "sites": [["Pd", "2c", 0, 0.5, 0], ["Pd", "2e", 0, 0, 0.25], ["Pd", "4j", 0.4678, 0.2571, 0], ["S", "8k", 0.1936, 0.3075, 0.229]]}}, "values": {"volume_Å3_per_atom": 17.32, "density_g_per_cm3": 6.64, "formation_energy_eV_per_atom": -0.427, "band_gap_eV": 0.0, "magnetic_order": "none"}, "measured": ["Measured at an unlisted temperature: a = 6.429 Å and c = 6.611 Å (Brese et al., Acta Crystallographica C, 1985; COD 9013399). The relaxed volume is 1.4% larger. In the measured cell, the relaxed fractional coordinates put every atom within 0.02 Å of its measured place."], "notes_on_the_results": {"notes": ["Relaxed PdS: space group P4_2/m, 16 atoms in the primitive cell, 17.32 Å³ per atom, 6.64 g/cm³", "Neighbours: Pd1 has 8 S (4 at 2.33 and 4 at 3.33 Å) [PdS₄ square, angles 81 to 99°]. Pd2 has 4 S at 2.35 Å [PdS₄ square]. Pd3 has 4 S (2 at 2.34 and 2 at 2.36 Å) [PdS₄ square, angles 80 to 101°]. S has 5 Pd (4 at 2.33 to 2.36 and 1 at 3.33 Å). The shortest Pd–Pd distance is 3.15 Å.", "Formation energy: −0.427 eV per atom, from fcc Pd (space group Fm-3m, ferromagnetic in vdW-DF3-opt2, unlike the real metal) and orthorhombic S₈ (space group Fddd).", "Magnetism: no moments. No lower state came from starting with parallel spins.", "Band gap (vdW-DF3-opt2): none, or under 0.05 eV, as the valence and conduction bands touch or nearly do. They are at most 0.03 eV apart, and the search goes no further. The density of states at the Fermi level, averaged over about 0.1 eV, is 0.02 per eV per atom."]}, "run_times": {"this_calculation": ["VASP, vdW-DF3-opt2 single point, 4 runs (16 atoms): from 45 s (3×3×3 k-mesh, spin-polarised, light settings) to 2.3 min (180 k-points) on 32 vCPUs, summing to 5.9 min.", "The learned potential PET-OMat, finite-difference Hessian to precondition DFT's relaxation (16 atoms): 9 s on 4 vCPUs (Intel Xeon).", "VASP, vdW-DF3-opt2 relaxation (16 atoms, 96 k-points, 3 steps): 3.0 min on 32 vCPUs (Intel Xeon).", "VASP, vdW-DF3-opt2 single point with band energies (16 atoms, 144 k-points, bands at 306 k-points): 7.0 min on 32 vCPUs (Intel Xeon).", "Together these used 8.5 vCPU-hours."]}}